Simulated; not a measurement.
{"formula": "Ag9In2Sn", "space_group": "P4/mmm", "property": "Bader charges", "method": {"name": "r²SCAN, with Bader's analysis of the density", "program": "our DFT code", "known_error": "In our tests on over 100 crystals, our DFT code's and VASP's mean charges of an element differed by 0.01 e in the median, and by about 0.3 e at most, in perchlorates, where our DFT code's match a calculation with all the electrons."}, "notes": ["A Bader charge is not an oxidation state: in a salt it's usually smaller, and in an alloy it also counts how the atoms share the space.", "Our own script averages the atoms' charges, and gives any maximum of the density on a bond between two like atoms of a non-metal or metalloid to those atoms.", "Electrons between the atoms, as in an electride, count as an atom's unless the density has a maximum there.", "The values leave out spin–orbit coupling.", "The remaining notes are on the crystal's structure and ground state.", "r²SCAN puts grey tin, the reference for Sn, about 0.1 eV per atom too far below white tin, the metal (against the real difference in Mehl et al., arXiv:2010.07168). So a metal's formation energy can be about 0.1 eV too high for each Sn atom, as our fit to measured intermetallics also finds, with a wide scatter. That changes its energy above the hull only where elemental Sn is a competing phase."], "values": {"mean_charges_e": {"Ag": -0.12, "In": 0.44, "Sn": 0.25}, "mean_basin_volumes_Å3": {"Ag": 18.3, "In": 18.5, "Sn": 20.6}}, "structure": {"cell": {"a": 4.19, "c": 12.651}, "sites": [["Ag", "1a", 0, 0, 0], ["Ag", "2e", 0, 0.5, 0.5], ["Ag", "2g", 0, 0, 0.334], ["Ag", "4i", 0, 0.5, 0.1687], ["In", "2h", 0.5, 0.5, 0.3341], ["Sn", "1c", 0.5, 0.5, 0]], "relaxed_in": "r²SCAN", "starting_structure": "a calculated one from the Alexandria database"}, "ground_state": {"method": "r²SCAN", "program": "our DFT code", "energy_above_hull_meV_per_atom": 26, "magnetic_order": "none"}, "run_times": {"this_property": ["Our DFT code, r²SCAN single point with Bader charges (12 atoms, 392 k-points): 44 s on 4 vCPUs (Intel Xeon)."]}}